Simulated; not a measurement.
{"formula": "Sr3SnSe4", "space_group": "Pmm2", "property": "Seebeck coefficient against doping and temperature", "of": {"carriers": "electrons"}, "method": {"name": "Boltzmann equation at a constant relaxation time, on HSE06's bands with spin–orbit coupling, as our own script fitted them to its levels and r²SCAN's", "program": "The DFT code and BoltzTraP2 26.3.1", "known_error": "In our tests on 16 doped crystals with gaps under 1 eV in r²SCAN, it missed 66 measured coefficients by 20 μV/K in the median, and nine in ten by under 70. Our checks add no k-points between the lines that a note describes, so a value can occasionally be off by several times what they show, above all where many bands cross near an edge, as in a supercell."}, "notes": ["Each mass is that of one parabolic band with as many electrons and the same conductivity or Seebeck coefficient.", "While one sign of carrier conducts, the coefficient depends on how the relaxation time changes with energy, and not on its length. The second set of values has scattering in proportion to the density of states, which in doped crystals missed measurements by more, nearly always falling short, and sometimes had the wrong sign.", "Doping only moves the Fermi level in the static crystal's bands, which is crude at 10²¹ per cm³. Phonon drag and polarons are left out, and whether the crystal can be so doped or so heated isn't calculated."], "caution": "Some of these results are doubtful; see the notes after them.", "structure": {"cell": {"a": 4.365, "b": 12.399, "c": 4.412}, "sites": [["Sr", "1a", 0, 0, 0], ["Sr", "2h", 0.5, 0.2528, 0.4968], ["Sn", "1b", 0, 0.5, 0.014], ["Se", "1c", 0.5, 0, 0.4998], ["Se", "1d", 0.5, 0.5, 0.4311], ["Se", "2g", 0, 0.2526, 0.9985]], "relaxed_in": "r²SCAN+rVV10", "starting_structure": "a calculated one from the Open Quantum Materials Database"}, "values": {"net_doping_per_cm3": [1e+18, 1e+19, 1e+20, 1e+21], "seebeck_coefficient_microvolt_per_K": {"300 K": [-382, -188, -41, null], "600 K": [-451, -255, -81, null], "900 K": [-488, -299, -120, null]}, "seebeck_coefficient_with_scattering_by_density_of_states_microvolt_per_K": {"300 K": [-358, -170, -30, null], "600 K": [-430, -234, -58, null], "900 K": [-463, -270, -82, null]}, "seebeck_coefficient_by_axis_microvolt_per_K": {"a": {"300 K": [-382, -189, -45, null], "600 K": [-455, -259, -89, null], "900 K": [-496, -306, -129, null]}, "b": {"300 K": [null, null, null, null], "600 K": [null, null, null, null], "900 K": [null, null, null, null]}, "c": {"300 K": [-383, -188, -36, null], "600 K": [-448, -251, -73, null], "900 K": [-481, -291, -110, null]}}, "conductivity_over_relaxation_time_1e18_per_ohm_m_s": {"300 K": [0.13, 1.2, 10, null], "600 K": [0.12, 1.1, 9.9, null], "900 K": [0.11, 1.1, 9.6, null]}, "conductivity_over_relaxation_time_by_axis_1e18_per_ohm_m_s": {"a": {"300 K": [0.18, 1.8, 15, null], "600 K": [0.17, 1.7, 15, null], "900 K": [0.16, 1.6, 15, null]}, "b": {"300 K": [null, null, null, null], "600 K": [null, null, null, null], "900 K": [null, null, null, null]}, "c": {"300 K": [0.2, 1.9, 15, null], "600 K": [0.18, 1.8, 14, null], "900 K": [0.16, 1.6, 14, null]}}, "undoped_seebeck_coefficient_microvolt_per_K": {"600 K": -84, "900 K": -59}, "undoped_seebeck_coefficient_with_scattering_by_density_of_states_microvolt_per_K": {"600 K": -229, "900 K": -202}, "undoped_seebeck_coefficient_by_axis_microvolt_per_K": {"a": {"600 K": -108, "900 K": -78}, "b": {"600 K": null, "900 K": null}, "c": {"600 K": -62, "900 K": -41}}, "undoped_conductivity_over_relaxation_time_1e18_per_ohm_m_s": {"600 K": 0.00038, "900 K": 0.015}, "undoped_conductivity_over_relaxation_time_by_axis_1e18_per_ohm_m_s": {"a": {"600 K": 0.00055, "900 K": 0.022}, "b": {"600 K": null, "900 K": null}, "c": {"600 K": 0.0006, "900 K": 0.023}}, "undoped_carriers_of_each_sign_per_cm3": {"600 K": 1800000000000000.0, "900 K": 7.7e+16}, "fermi_level_above_the_conduction_band_bottom_eV": {"300 K": [-0.05, 0.02, 0.19, null], "600 K": [-0.16, -0.03, 0.18, null], "900 K": [-0.28, -0.09, 0.16, null]}, "conductivity_mass_in_electron_masses": {"300 K": [0.22, 0.23, 0.28, null], "600 K": [0.24, 0.25, 0.28, null], "900 K": [0.26, 0.26, 0.29, null]}, "seebeck_mass_in_electron_masses": {"300 K": [0.42, 0.4, 0.29, null], "600 K": [0.36, 0.35, 0.3, null], "900 K": [0.34, 0.34, 0.32, null]}, "highest_power_factor_over_relaxation_time_1e10_W_per_m_K2_s": {"300 K": 4.5, "600 K": 9.0, "900 K": 17}, "doping_at_that_power_factor_per_cm3": {"300 K": 1e+19, "600 K": 3e+19, "900 K": 4e+20}, "seebeck_coefficient_at_that_power_factor_microvolt_per_K": {"300 K": -164, "600 K": -166, "900 K": -69}, "with_a_coefficient_of_at_least_100_microvolt_per_K": {"highest_power_factor_over_relaxation_time_1e10_W_per_m_K2_s": {"900 K": 14}, "doping_at_that_power_factor_per_cm3": {"900 K": 6e+19}, "seebeck_coefficient_at_that_power_factor_microvolt_per_K": {"900 K": -159}}, "gap_of_these_bands_eV": 0.98}, "ground_state": {"method": "r²SCAN+rVV10", "program": "dft", "energy_above_hull_meV_per_atom": 20, "magnetic_order": "none"}, "notes_on_the_results": {"notes": ["The bands are r²SCAN's, corrected by a fit to HSE06's own levels at 39 k-points. Near the edges the fit misses a point that is left out of it by about 1 meV, on average.", "The bands have a gap of 0.98 eV.", "The sums count the calculated bands' states within 1.2 eV of the band edges, with BoltzTraP2's limit on the Fermi function's argument (fd._FD_XMAX) set to 60. For the second set, our script finds the mean squared velocity at each energy in bins of 0.005 meV, on up to eight randomly shifted k-meshes.", "BoltzTraP2 interpolated the bands from 653 k-points that symmetry leaves distinct, and misses further points near the edges by about 2 meV. The crystal's lattice planes lie up to 12.4 Å apart, so each k-point near a band edge was put on a line of 16 across the zone, at right angles to those planes. As a check, the sums were repeated with lines of half as many, and with a Fourier series that is smoother from one line to the next, each time with other random shifts. That changes the given tables of Seebeck coefficients and conductivities by 5% or less, with a coefficient's size taken as at least 86 μV/K and at most 500. Any that it changes by over 5%, or doesn't give, is null, as is an axis's coefficient wherever its conductivity is. So is any mass or power factor that rests on one, or itself changes by over 10%, or whose best doping isn't settled. The values along an axis are null wherever it conducts under 2% as well as the best, since the fit's errors of a few meV can exceed the bands' own dispersion along it.", "The undoped values hang on the gap, and the coefficient above all on the assumption that electrons and holes have the same relaxation time. At 600 and 900 K they hold only for a perfect crystal, since a real one's defects can outnumber so few carriers. At 300 K so few carriers cross the gap that they aren't given.", "A Seebeck coefficient is also null where the Fermi level would lie over 0.5 eV beyond the gap, which wasn't calculated.", "The values without an axis are for grains of all orientations side by side. It can conduct under 5% as well along b as it does at best, so the coefficient there is of little use, and a few carriers of the other sign can set it.", "The highest power factor is sought among the dopings of 10¹⁷ to 10²¹ per cm³ that give the coefficient the carriers' own sign, and leave the Fermi level within 0.5 eV of the gap. At 900 K it is still rising at one of those limits. At 900 K its coefficient is under 100 μV/K in size, so the carriers' own conduction of heat would leave a poor thermoelectric.", "The remaining notes are on the crystal's structure and ground state.", "At its size, the gap in r²SCAN+rVV10 is typically 20 to 40% too narrow, by our tests, and can be under half the real one."]}, "run_times": {"this_property": ["r²SCAN single point, 2 runs (8 atoms): 9 s (36 k-points) and 15 s (144 k-points) on 4 vCPUs (AMD EPYC).", "r²SCAN single point with band energies (8 atoms, 100 k-points, bands at 118 k-points): 17 s on 16 vCPUs (AMD EPYC).", "r²SCAN single point with band energies (8 atoms, 100 k-points, bands at 16 k-points): 22 s on 4 vCPUs (AMD EPYC).", "r²SCAN+SOC single point with band energies, 7 runs (8 atoms, 80 k-points): from 9 s (bands at 4 k-points) to 82 s (bands at 83 k-points) on 16 vCPUs, summing to 3.9 min.", "Gaussian-process model of a hybrid's correction to the bands, 3 runs: 2 s each on 4 vCPUs (Intel Xeon), summing to 6 s.", "HSE06+SOC single point with band energies, 2 runs (8 atoms, 18 k-points, light settings): 93 s (bands at 13 k-points) and 2.8 min (bands at 18 k-points) on 16 vCPUs.", "r²SCAN+SOC single point with band energies, 3 runs (8 atoms, 80 k-points, bands at 97 k-points): 1.7 to 2.9 min each on 16 vCPUs (Intel Xeon), summing to 6.7 min.", "BoltzTraP2, band interpolation and Boltzmann transport, 3 runs (8 atoms, 6 bands): from 18 s (454 irreducible k-points) to 25 s (653 irreducible k-points) on 4 vCPUs (AMD EPYC), summing to 62 s.", "Together these used 4.2 vCPU-hours."]}}